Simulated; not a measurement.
{"formula": "Rh3PtSi2", "space_group": "Pmc2_1", "property": "plasma frequency and Fermi velocity", "method": {"name": "r²SCAN", "program": "The DFT code and BoltzTraP2 26.3.1", "known_error": "In our tests on 28 metals, its plasma frequencies missed the measured ones by 13% in the median and were mostly too high, most of all in the magnets Fe and FeSn, at 1.7 and 2.6 times the measured."}, "notes": ["BoltzTraP2 interpolated the bands from 220 irreducible k-points. The sums over the Fermi surface are at 300 K, without spin–orbit coupling. The plasma frequency is Drude's, unscreened. All electrons are taken to have one mean free path λ, which isn't calculated. Correlations that make electrons heavier are left out."], "values": {"plasma_frequency_eV": 3.09, "rms_fermi_velocity_1e5_m_per_s": 2.9, "resistivity_times_mean_free_path_1e-16_ohm_m2": 16.5, "lowest_plasma_frequency_eV": 2.46, "highest_plasma_frequency_eV": 3.96, "resistivity_times_mean_free_path_along_best_axis_1e-16_ohm_m2": 11.1, "resistivity_times_mean_free_path_along_worst_axis_1e-16_ohm_m2": 22.1}, "structure": {"cell": {"a": 3.919, "b": 7.289, "c": 5.673}, "sites": [["Rh", "2a", 0, 0.0618, 0], ["Rh", "2a", 0, 0.3231, 0.3774], ["Rh", "2b", 0.5, 0.1818, 0.6817], ["Pt", "2b", 0.5, 0.4295, 0.0589], ["Si", "2a", 0, 0.3549, 0.7951], ["Si", "2b", 0.5, 0.1322, 0.2711]], "relaxed_in": "r²SCAN", "starting_structure": "a calculated one from the Alexandria database"}, "ground_state": {"method": "r²SCAN", "program": "dft", "energy_above_hull_meV_per_atom": 76, "magnetic_order": "none"}, "notes_on_the_results": {"notes": ["The plasma frequency is 3.96 eV along b, 2.61 along c and 2.46 along a, with a root mean square of 3.09. On their own k-mesh, these sums have 0.59 states per eV and atom at the Fermi level.", "The resistivity times λ is 11.1 × 10⁻¹⁶ Ω m² along b, 21.6 along c and 22.1 along a, with a harmonic mean of 16.5."]}, "run_times": {"this_property": ["r²SCAN single point with band energies, 3 runs (12 atoms, 280 k-points): from 19 s (bands at 90 k-points) to 35 s (bands at 320 k-points) on 16 vCPUs (Intel Xeon), summing to 74 s.", "BoltzTraP2, band interpolation and Boltzmann transport, 2 runs (12 atoms): 3 s (6 bands, 90 irreducible k-points) and 3 s (7 bands, 220 irreducible k-points) on 4 vCPUs (Intel Xeon).", "Together these used 20 vCPU-minutes."]}}